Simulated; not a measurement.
{"formula": "Ba2PbPuO6", "space_group": "Fm-3m", "property": "band gap", "method": {"name": "HSE06, without phonons or spin–orbit coupling", "program": "dft", "known_error": "We have no test on such magnets, and in our tests on four magnetic dioxides of actinides HSE06 missed the measured gap by 0.3 eV on average."}, "notes": ["Whether the gap is direct is judged in the zone of the magnetic cell, which is twice as large as the crystal's primitive cell and folds its bands.", "Spin–orbit coupling, which is left out, splits a partly filled f shell, and may change this gap markedly.", "The remaining notes are on the crystal's structure and ground state.", "A partly filled 5f shell has several states in r²SCAN, and a calculation can end in one that is up to 0.1 eV per atom above the lowest, with another gap and another ranking of the magnetic orders.", "r²SCAN puts the filled 5f levels of plutonium too high and the empty ones too low, so the real gap may be much wider than r²SCAN's, as it was by 1.5 to 2 eV in our tests of three dioxides.", "r²SCAN can choose the wrong magnetic order, or give one to a crystal that really has none."], "caution": "The crystal's structure or ground state is in some doubt; see the notes after the results.", "values": {"band_gap_eV": 2.78, "gap_type": "indirect", "least_direct_gap_eV": 2.82, "band_gap_with_spin_orbit_eV": null}, "structure": {"cell": {"a": 8.685}, "sites": [["Ba", "8c", 0.25, 0.25, 0.25], ["Pb", "4a", 0, 0, 0], ["Pu", "4b", 0.5, 0.5, 0.5], ["O", "24e", 0.2482, 0, 0]], "relaxed_in": "r²SCAN", "starting_structure": "a calculated one from the Open Quantum Materials Database"}, "ground_state": {"method": "r²SCAN", "program": "dft", "energy_above_hull_meV_per_atom": 70, "band_gap_eV": 0.59, "band_gap_with_spin_orbit_eV": 0.73, "magnetic_order": "antiferromagnetic"}, "notes_on_the_results": {"notes": ["HSE06 with spin–orbit coupling isn't set up here for magnets. The change that the coupling makes in r²SCAN would leave a gap of 2.91 eV, but what it does to this partly filled shell there needn't hold in HSE06.", "The remaining notes are on the crystal's structure and ground state.", "Another structure of this formula, one built by analogy with a form of Ba₂PbCeO₆, in space group R-3, lies 35 meV per atom below the crystal.", "The ground state's moments on plutonium are the spins alone, without the orbital moments that spin–orbit coupling brings. The real moments on plutonium, and their order, may be quite different, or they may vanish.", "In its magnetic order, a distortion strains the crystal by up to 0.2%, which is averaged out in the structure that is given."]}, "run_times": {"this_property": ["HSE06 single point with band energies, 2 runs (20 atoms, 25 k-points, bands at 4 k-points, spin-polarised): 6.5 to 6.7 min each on 16 vCPUs (Intel Xeon).", "PBEsol+U single point, 2 runs (20 atoms, 16 k-points, spin-polarised): 8 to 11 s each on 4 vCPUs (AMD EPYC).", "PBEsol+U search for the lowest filling of the orbitals (20 atoms, 16 k-points, spin-polarised, light settings): 22 s on 4 vCPUs (AMD EPYC).", "Together these used 3.6 vCPU-hours."]}}